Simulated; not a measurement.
{"formula": "MgPtBi", "space_group": "F-43m", "property": "orbital make-up of the electronic states", "method": {"name": "r²SCAN, with Löwdin's projections of the states", "program": "our DFT code", "known_error": "In our tests on 61 crystals, our DFT code and VASP agreed within 0.05 eV on a centre and 1 point on a share nine times in ten, but another choice of orbitals often changes a share by 10 to 60% of itself, and typically moves a centre by 0.1 eV, or by 0.3 for an early metal's d and 0.7 for a metal's p."}, "notes": ["Our DFT code projects the states on free atoms' orbitals, made orthogonal by Löwdin's method, and our own script averages over energy, so counts and shares are approximate.", "A shell's centre is the mean energy of the middle 80% of its filled states, over all its element's atoms, and its marks are the means around their 10% and 90% points. Its count includes its share of the bonds, so a formally empty shell has one too.", "Energies are from the Fermi level, and states are counted down to −12 eV, or −17 for Bi 6s and Bi 6p. A shell may have gaps between its marks, so its centre is a mean and needn't be a level. Weight in a distant band can pull a mark far out, and the centre too.", "Densities of states are of both spins, and are converged to about 5%, except beside narrow peaks and in dips. Those at the Fermi level are averaged over about 0.1 eV, so beside a steep edge they take in its tail.", "The rest of the states lies in shells that aren't named, such as most elements' outer s, or in no orbital, as between the atoms. Most metals' empty p shells aren't projected on, so their neighbours' counts and shares take in part of that weight.", "These states are calculated without spin–orbit coupling, which would split Bi 6p and Pt 5d."], "values": {"filled_shells": {"Pt 5d": {"electrons_per_atom": 9.3, "centre_eV": -3.29, "lower_mark_eV": -4.6, "upper_mark_eV": -1.8}, "Bi 6s": {"electrons_per_atom": 1.8, "centre_eV": -11.24, "lower_mark_eV": -12.0, "upper_mark_eV": -5.1}, "Bi 6p": {"electrons_per_atom": 3.7, "centre_eV": -3.37, "lower_mark_eV": -5.7, "upper_mark_eV": -0.6}}, "states_at_the_fermi_level_per_eV_per_atom": 0.37, "mean_states_per_eV_per_atom_in_ranges_from_the_fermi_level": {"−1.5 to 0 eV": 0.49, "−0.3 to 0 eV": 0.39, "0 to 0.3 eV": 0.36, "0 to 1.5 eV": 0.21}, "shares_at_the_fermi_level_percent": {"Bi 6p": 57, "Pt 5d": 23, "Bi 6s": 2, "the rest": 19}, "states_at_the_fermi_level_per_eV_per_atom_of_its_element": {"Pt 5d": 0.25, "Bi 6s": 0.017, "Bi 6p": 0.63}}, "structure": {"cell": {"a": 6.465}, "sites": [["Mg", "4a", 0, 0, 0], ["Pt", "4c", 0.25, 0.25, 0.25], ["Bi", "4b", 0.5, 0.5, 0.5]], "relaxed_in": "r²SCAN", "starting_structure": "a calculated one, made by putting other elements into a structure from the Materials Project or the Crystallography Open Database and relaxing it with the learned potential PET-OMat"}, "ground_state": {"method": "r²SCAN", "program": "our DFT code", "energy_above_hull_meV_per_atom": 7, "magnetic_order": "none"}, "notes_on_the_results": {"notes": ["Within 1.5 eV of the Fermi level the density of states, per eV and atom and averaged over about 0.1 eV, is highest (0.60) at −1.20 eV. Within 1.5 eV of the Fermi level it is lowest (0.11) at +1.20 eV."]}, "run_times": {"this_property": ["Our DFT code, r²SCAN single point with density of states (3 atoms, 10×10×10 k-mesh, 18×18×18 k-mesh for the density of states): 16 s on 4 vCPUs (AMD EPYC)."]}}